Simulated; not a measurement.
{"material": "amorphous Zn₇₄Hf₁₅Sn₁₁ oxide", "family": "amorphous oxide semiconductors", "design": {"base": "Zn", "second": "Sn", "second_percent": 11, "third": "Hf", "third_percent": 15, "fourth": null, "fourth_percent": 0}, "nominal_atomic_percent": {"Hf": 6.64, "O": 55.75, "Sn": 4.87, "Zn": 32.74}, "method": "One cell of this glass, which learned potentials quenched from the melt and DFT then relaxed. One cell's values scatter about the glass's. Springs kept the hot anions from pairing. So fast a quench leaves more disorder than a real glass has, and the composition may really crystallise or unmix. VASP then calculated the cells in r²SCAN+rVV10 at one k-point, without spin. A cell counts as relaxed if no force is over 0.15 eV/Å. A learned potential proposes how the ions follow a strain or a field, and directions in which it slides are pinned. That can leave one cell's modulus a fifth too high. The moduli are Voigt's averages, an upper bound. Neighbours are counted within 1.32 times the cation's usual distance to its three nearest anions, and their means are over the cations. The mean bond length averages each kind of bond's median. The formation energy is from the elements' crystals and molecules, whose runs had their own cutoff and k-meshes, with no correction. The electrons' responses are plain r²SCAN's. The spectrum is of independent electrons on a finer mesh, with the empty bands raised by HSE06's shift. Tauc's line is fitted where α is 30,000 to 200,000 per cm, and no gap is given where it ends well below the cells' lowest transitions. The index is at 633 nm, from ε∞ in a finite field, with that spectrum's dispersion.", "check_against_measurements": {"summary": "Against measurements on dense films and bulk glasses of oxides and oxynitrides, this method's mean error, and its root-mean-square error in a change, were: density 1% low and 5% (45 cases); Young's modulus 18% low and 21% (29 cases); index 1% high and 3% (34 cases); dielectric constant κ 3% low and 37% (76 cases); Tauc gap 13% low and 23% (31 cases, and 1 with no value). Over amorphous materials of all sorts, they were 1% high and 2% for 50 bond lengths, and 1% high and 13% for 53 coordination numbers. No formation energy or thermal conductivity was compared.", "properties": {"density": {"bar": "met", "least_change_taken_as_resolved": "12%"}, "Young's modulus": {"bar": "missed, with an error in a change of 21% (23% among films), against a bar of 11% and 64% for predicting no change", "least_change_taken_as_resolved": "26%"}, "refractive index": {"bar": "missed, with an error in a change of 4.1% among films, against a bar of 3.5% and 19% for predicting no change", "least_change_taken_as_resolved": "7%"}, "dielectric constant κ": {"bar": "missed, with an error in a change of 37% (45% among films), against a bar of 15% and 90% for predicting no change", "least_change_taken_as_resolved": "57%"}, "mean bond length": {"bar": "missed, with an error in a change of 2.7% among films, against a bar of 2% and 22% for predicting no change", "least_change_taken_as_resolved": "4%"}, "mean coordination number": {"bar": "missed, with an error in a change of 13% (15% among films), against a bar of 10% and 69% for predicting no change", "least_change_taken_as_resolved": "17%"}}}, "atoms_in_the_cell": {"Hf": 6, "O": 55, "Sn": 5, "Zn": 33}, "density_g_per_cm3": 6.57, "youngs_modulus_gpa": 108.373, "mean_coordination": 4.636, "mean_bond_length_angstrom": 2.02, "formation_energy_ev_per_atom": -1.975, "bulk_modulus_gpa": 101.454, "shear_modulus_gpa": 40.989, "failures": [], "structure_from_the_learned_potential": {"cubic_cell_side_angstrom": 10.618, "positions_angstrom": {"Hf": [[7.008, 4.879, 5.351], [4.084, 3.302, 7.281], [1.288, 3.108, 2.25], [5.007, 9.63, 9.724], [5.624, 7.263, 1.345], [2.324, 6.106, 2.29]], "O": [[10.322, 4.671, 9.378], [1.102, 5.569, 5.647], [3.254, 10.39, 5.911], [8.5, 5.932, 3.919], [3.123, 2.767, 5.612], [8.65, 8.588, 5.797], [5.974, 8.902, 7.802], [0.431, 10.495, 7.492], [6.799, 8.71, 0.273], [6.761, 0.706, 2.344], [2.21, 6.446, 0.328], [1.208, 10.423, 4.215], [8.791, 8.489, 8.701], [8.893, 0.293, 0.196], [0.307, 1.41, 1.759], [0.546, 5.03, 2.095], [3.322, 9.626, 8.718], [2.427, 4.65, 7.955], [1.075, 8.252, 6.094], [7.325, 6.193, 8.889], [9.287, 9.246, 2.786], [3.008, 1.754, 2.68], [5.355, 1.718, 7.076], [7.919, 3.185, 5.871], [1.422, 9.497, 0.705], [10.525, 1.834, 9.565], [0.455, 2.955, 4.097], [7.249, 5.865, 1.064], [6.197, 0.119, 5.115], [6.317, 0.58, 9.628], [4.079, 0.539, 0.304], [3.796, 9.556, 3.256], [3.57, 6.906, 8.3], [4.316, 6.55, 2.732], [4.905, 5.844, 0.076], [4.219, 8.429, 0.478], [0.144, 2.987, 7.021], [2.862, 4.308, 2.943], [8.605, 5.731, 6.617], [3.572, 7.419, 5.552], [6.096, 3.483, 3.957], [1.502, 7.681, 3.214], [5.434, 4.545, 6.491], [7.7, 3.361, 9.414], [5.708, 3.173, 1.237], [8.758, 3.425, 1.719], [0.968, 7.317, 8.732], [6.452, 8.229, 3.114], [9.34, 0.689, 4.908], [8.135, 0.7, 7.602], [4.806, 3.577, 9.26], [2.051, 3.389, 0.144], [2.67, 2.015, 8.379], [9.741, 7.077, 0.861], [6.348, 6.911, 5.805]], "Sn": [[1.099, 3.318, 8.885], [2.446, 8.875, 4.635], [1.991, 6.665, 7.066], [7.703, 7.517, 7.29], [6.318, 4.507, 10.395]], "Zn": [[9.121, 5.363, 1.984], [7.925, 9.904, 1.543], [3.542, 2.26, 10.225], [7.263, 2.708, 2.56], [0.186, 8.403, 1.86], [9.089, 2.362, 0.191], [3.378, 5.422, 9.643], [8.251, 7.967, 3.893], [2.654, 1.206, 4.543], [10.197, 0.409, 3.184], [9.626, 2.566, 5.283], [10.529, 9.871, 5.665], [8.722, 4.768, 8.345], [6.317, 2.051, 5.329], [0.366, 6.162, 10.327], [5.038, 10.355, 6.655], [9.987, 5.914, 5.117], [6.812, 1.998, 8.327], [5.841, 1.291, 0.758], [0.262, 0.296, 0.152], [8.031, 10.219, 9.247], [5.633, 10.102, 3.384], [2.334, 0.24, 7.616], [2.438, 8.276, 10.008], [1.46, 3.688, 5.595], [2.887, 10.512, 1.763], [5.09, 7.344, 4.286], [0.002, 8.8, 8.159], [7.918, 10.435, 5.874], [9.884, 1.398, 7.743], [4.889, 7.353, 7.096], [8.172, 7.294, 10.365], [4.423, 3.263, 2.843]]}}, "structure_relaxed_by_dft": {"cubic_cell_side_angstrom": 10.592, "positions_angstrom": {"Hf": [[7.004, 4.875, 5.328], [4.071, 3.316, 7.258], [1.287, 3.098, 2.234], [5.022, 9.598, 9.707], [5.609, 7.256, 1.361], [2.316, 6.092, 2.302]], "O": [[10.292, 4.658, 9.365], [1.106, 5.55, 5.631], [3.23, 10.357, 5.89], [8.47, 5.92, 3.918], [3.132, 2.757, 5.587], [8.633, 8.577, 5.782], [5.981, 8.86, 7.788], [0.422, 10.476, 7.445], [6.786, 8.688, 0.268], [6.754, 0.714, 2.349], [2.214, 6.418, 0.341], [1.181, 10.401, 4.211], [8.787, 8.449, 8.685], [8.883, 0.274, 0.198], [0.33, 1.393, 1.729], [0.544, 5.027, 2.118], [3.361, 9.615, 8.657], [2.415, 4.636, 7.925], [1.029, 8.212, 6.092], [7.296, 6.149, 8.872], [9.273, 9.223, 2.786], [2.998, 1.748, 2.667], [5.323, 1.722, 7.078], [7.877, 3.188, 5.935], [1.432, 9.456, 0.673], [10.499, 1.813, 9.521], [0.442, 2.934, 4.081], [7.233, 5.856, 1.085], [6.131, 0.129, 5.107], [6.311, 0.577, 9.596], [4.09, 0.532, 0.309], [3.765, 9.511, 3.251], [3.558, 6.892, 8.314], [4.301, 6.538, 2.745], [4.899, 5.843, 0.091], [4.205, 8.408, 0.486], [0.129, 2.994, 7.001], [2.861, 4.289, 2.946], [8.604, 5.731, 6.603], [3.54, 7.386, 5.561], [6.111, 3.491, 3.953], [1.473, 7.658, 3.227], [5.42, 4.567, 6.486], [7.694, 3.338, 9.398], [5.731, 3.175, 1.232], [8.789, 3.407, 1.726], [0.966, 7.292, 8.713], [6.433, 8.232, 3.108], [9.266, 0.718, 4.865], [8.103, 0.676, 7.566], [4.779, 3.586, 9.243], [2.044, 3.383, 0.145], [2.659, 2.02, 8.359], [9.721, 7.062, 0.866], [6.336, 6.897, 5.791]], "Sn": [[1.087, 3.309, 8.861], [2.413, 8.85, 4.64], [1.993, 6.636, 7.056], [7.682, 7.501, 7.281], [6.316, 4.514, 10.353]], "Zn": [[9.104, 5.359, 1.979], [7.906, 9.869, 1.545], [3.538, 2.234, 10.194], [7.282, 2.704, 2.56], [0.191, 8.391, 1.852], [9.07, 2.335, 0.19], [3.374, 5.377, 9.643], [8.229, 7.955, 3.881], [2.658, 1.192, 4.528], [10.16, 0.431, 3.16], [9.574, 2.591, 5.262], [10.455, 9.859, 5.627], [8.712, 4.721, 8.294], [6.272, 2.055, 5.332], [0.372, 6.151, 10.308], [4.998, 10.326, 6.669], [9.976, 5.95, 5.108], [6.81, 1.998, 8.293], [5.857, 1.3, 0.743], [0.281, 0.281, 0.119], [8.024, 10.184, 9.218], [5.59, 10.102, 3.364], [2.318, 0.253, 7.6], [2.457, 8.233, 9.958], [1.464, 3.675, 5.561], [2.87, 10.477, 1.746], [5.07, 7.348, 4.294], [0.008, 8.762, 8.081], [7.859, 10.406, 5.834], [9.84, 1.397, 7.703], [4.881, 7.297, 7.095], [8.163, 7.267, 10.338], [4.438, 3.264, 2.811]]}}, "run_times": ["melt and quench on the learned potential PET-MAD-S 1.6 (with VASP's single points, to correct its pressure), 6 runs (99 to 102 atoms): 2,310 to 4,469 s each on 16 vCPUs (AMD EPYC, Intel Xeon).", "r²SCAN+rVV10 relaxation in VASP, 6 runs (99 to 102 atoms): 1,204 to 6,019 s each on 16 vCPUs (AMD EPYC).", "r²SCAN response to a field in VASP, 4 runs (99 to 102 atoms): 2,251 to 3,236 s each on 16 vCPUs (AMD EPYC).", "r²SCAN+rVV10 force constants in VASP, 4 runs (99 to 102 atoms): 1,723 to 4,347 s each on 16 vCPUs (AMD EPYC, Intel Xeon).", "r²SCAN+rVV10 elastic constants in VASP, 6 runs (99 to 102 atoms): 2,599 to 8,496 s each on 16 vCPUs (AMD EPYC, Intel Xeon).", "HSE06 levels in VASP, 4 runs (99 to 102 atoms): 283 to 483 s each on 16 vCPUs (AMD EPYC, Intel Xeon).", "r²SCAN optical spectrum in VASP, 4 runs (99 to 102 atoms): 1,757 to 2,460 s each on 16 vCPUs (AMD EPYC)."]}